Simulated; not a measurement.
{"formula": "Cs3ThU3Se8", "space_group": "R-3m", "property": "Bader charges", "method": {"name": "r²SCAN+rVV10, with Bader's analysis of the density", "program": "our DFT code", "known_error": "In our tests on over 100 crystals, our DFT code's and VASP's mean charges of an element differed by 0.01 e in the median, and by about 0.3 e at most, in perchlorates, where our DFT code's match a calculation with all the electrons."}, "notes": ["A Bader charge is not an oxidation state: in a salt it's usually smaller, and in an alloy it also counts how the atoms share the space.", "Our own script averages the atoms' charges, and gives any maximum of the density on a bond between two like atoms of a non-metal or metalloid to those atoms.", "Electrons between the atoms, as in an electride, count as an atom's unless the density has a maximum there.", "The values leave out spin–orbit coupling.", "The remaining notes are on the crystal's structure and ground state.", "A partly filled 5f shell has several states in r²SCAN, and a calculation can end in one that is up to 0.1 eV per atom above the lowest, with another gap and another ranking of the magnetic orders.", "The ground state's moments on uranium are the spins alone, without the orbital moments that spin–orbit coupling brings. The real moments on uranium, and their order, may be quite different, or they may vanish.", "r²SCAN puts the filled 5f levels of uranium too high and the empty ones too low, which can close a gap.", "r²SCAN+rVV10 can give a metal moments that are too large, or that the real one lacks, and can choose the wrong order."], "caution": "The crystal's structure or ground state is in some doubt; see the notes after the results.", "structure": {"cell": {"a": 8.581, "c": 25.374}, "sites": [["Cs", "9d", 0.5, 0, 0.5], ["Th", "3a", 0, 0, 0], ["U", "9e", 0.5, 0, 0], ["Se", "6c", 0, 0, 0.2703], ["Se", "18h", 0.168, 0.832, 0.6037]], "relaxed_in": "r²SCAN+rVV10", "starting_structure": "a calculated one from the Alexandria database"}, "values": {"mean_charges_e": {"Cs": 0.79, "Th": 2.2, "U": 1.85, "Se": -1.26}, "mean_basin_volumes_Å3": {"Cs": 38.7, "Th": 22.4, "U": 22.8, "Se": 38.6}}, "ground_state": {"method": "r²SCAN+rVV10", "program": "our DFT code", "energy_above_hull_meV_per_atom": 16, "magnetic_order": "antiferromagnetic"}, "notes_on_the_results": {"notes": ["The basins leave out 4% of the cell, where the density is under 0.001 electrons per bohr³.", "The remaining notes are on the crystal's structure and ground state.", "In its magnetic order, a distortion shifts atoms by up to 0.01 Å, which is averaged out in the structure that is given.", "The ground state's bands, in r²SCAN+rVV10, touch or overlap only slightly, and that functional can close a real gap.", "Spin–orbit coupling takes the ground state's density of states at the Fermi level from 0.04 to 0.09 per eV per atom."]}, "run_times": {"this_property": ["Our DFT code, r²SCAN+rVV10 single point with Bader charges (30 atoms, 100 k-points, spin-polarised): 7.3 min on 16 vCPUs (Intel Xeon)."]}}